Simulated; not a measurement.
{"formula": "Cs4CuAuAs2", "space_group": "C2/m", "property": "refractive index and optical absorption", "method": {"name": "r²SCAN+rVV10 by independent particles, moved to HSE06's gap, without excitons, local fields, phonons or spin–orbit coupling", "program": "dft", "known_error": "In our tests on 54 crystals with direct gaps over 1.2 eV, it missed the refractive index measured below the gap by 3% on average, while Abbe numbers were about a quarter too high, and absorption near the edge was often only half the measured."}, "notes": ["If p, d or f levels of Au form a band edge, spin–orbit coupling mixes them, which can brighten a weak or forbidden transition, though not one that parity forbids, and can shrink the spread between polarisations.", "The onsets share the error of HSE06's gap. In our tests on 80 compounds of Cu or Ag, HSE06 missed the measured gap by 0.35 eV on average, and was usually too narrow."], "caution": "Some of these results are doubtful; see the notes after them.", "structure": {"cell": {"a": 7.751, "b": 11.065, "c": 6.418, "beta": 90.99}, "sites": [["Cs", "8j", 0.1533, 0.3305, 0.2522], ["Cu", "2a", 0, 0, 0], ["Au", "2c", 0, 0, 0.5], ["As", "4i", 0.2317, 0, 0.2338]], "relaxed_in": "r²SCAN+rVV10", "starting_structure": "a calculated one from the Open Quantum Materials Database"}, "values": {"refractive_index_at_long_wavelengths": 2.6, "electronic_permittivity": 6.77, "refractive_index_at_589_nm": 3.16, "refractive_index_at_589_nm_by_polarisation": {"along b": 2.59, "nearly perpendicular to the bc plane": 3.15, "at 9° from c": 3.66}, "birefringence_at_long_wavelengths": 0.466, "birefringence_at_589_nm": 1.074, "abbe_number": null, "onset_of_direct_absorption_at_1_per_μm_eV": 1.72, "onset_above_band_gap_eV": 0.21, "onset_of_direct_absorption_at_10_per_μm_eV": 2.26, "direct_absorption_at_589_nm_per_μm": 8.8, "efficiency_of_an_ideal_solar_cell_0.5_μm_thick_by_direct_absorption_percent": 24.3}, "ground_state": {"method": "r²SCAN+rVV10", "program": "dft", "energy_above_hull_meV_per_atom": 0, "magnetic_order": "none"}, "notes_on_the_results": {"notes": ["Every transition is moved up by 0.43 eV, which makes the least direct gap 1.64 eV, as in HSE06. The band gap in HSE06 is 1.50 eV, and without phonons nothing is absorbed between the two.", "The transition across r²SCAN+rVV10's least direct gap, at Γ, is weak: its Kane energy 2|p|²/m is 0.43 eV, as a mean over polarisations. The first transition at that point whose mean Kane energy is 1 eV or more lies 0.91 eV higher.", "Some polarisation reaches 1 per μm at 1.66 eV, and at 2.01 eV all of them do, a spread of 0.35 eV. The first polarisation lies along b and the last at 14° from c, 90° apart.", "Up to 9 eV, the mean ε₂, smoothed by 0.1 eV, has a peak of 8.5 at 3.6 eV.", "Light of 589 nm lies above the direct gap, so the index there is the real part of a complex one, which we haven't tested and which can change fast with the wavelength. The mean index rises by 0.2855 from 656 to 486 nm, for an Abbe number of 7.5, which doesn't count, since the crystal absorbs at or near those wavelengths.", "Sunlight (AM1.5G) offers 28.9 mA/cm² above the band gap of 1.50 eV, of which a film 500 nm thick on a mirror, with no reflection at its front, absorbs 22.0 by direct transitions. With only the radiative loss of a perfect absorber with that gap, a film's efficiency would be 24.3%.", "The remaining notes are on the crystal's structure and ground state.", "At its size, the gap in r²SCAN+rVV10 is typically 20 to 40% too narrow, by our tests, and can be under half the real one."]}, "run_times": {"this_property": ["HSE06 single point with band energies (8 atoms, 64 k-points, bands at 1 k-point): 17 s on 16 vCPUs (AMD EPYC).", "r²SCAN+rVV10 single point with independent-particle optics (8 atoms, 64 k-points, 100 bands, k·p interpolation between the k-points): 99 s on 4 vCPUs (Intel Xeon).", "r²SCAN+rVV10 single point with independent-particle optics (8 atoms, 64 k-points, 1 k-point for the optics, 14 empty bands): 55 s on 4 vCPUs (Intel Xeon).", "Together these used 15 vCPU-minutes."]}}